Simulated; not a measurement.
{"series": "Ions by the loss of iPr from MH2(iPr), in the gas", "what_changes": "the central atom, M", "about": "These values are gathered from the members' own records, and the series may have further members that aren't given here. A pair of members is compared in the methods that have both. The methods disagree on it if two put it in opposite orders, each by more than any stated margin, and it's otherwise too close to tell if one is within that margin. Signs are counted likewise. A percentage is null where the mean size is within the margin. Agreement between methods doesn't show that they're right.", "quantities": [{"quantity": "the threshold at 0 K of dissociative attachment, with the electron on what is lost, in eV", "methods_and_checks": ["A threshold is the least energy that an electron has to bring for the parts at rest, with no barrier or resonance calculated, and a negative one means that the step gives out energy. Single points in PySCF, in a triple-zeta basis with diffuse functions (quadruple zeta for CCSD(T)), on ωB97X-D3(BJ) structures, with a shared spin–orbit shift and, unless the value is vertical, zero-point energy. A member may never have been made. Each ion has the lowest form that any start reached. Other isomers weren't searched for, and may lie lower. Thresholds of attachment aren't checked against measurements."], "members": [{"member": "e⁻ + BH2(iPr) → BH2 + iPr⁻", "ωB97M-V": 4.51, "PBE0-D3(BJ)": 4.43, "r²SCAN-D4": 4.24, "B2GP-PLYP-D3(BJ)": 4.41, "CCSD(T)": 4.4}, {"member": "e⁻ + AlH2(iPr) → AlH2 + iPr⁻", "ωB97M-V": 3.38, "PBE0-D3(BJ)": 3.23, "r²SCAN-D4": 3.1, "B2GP-PLYP-D3(BJ)": 3.31, "CCSD(T)": 3.28}, {"member": "e⁻ + InH2(iPr) → InH2 + iPr⁻", "ωB97M-V": 2.59, "PBE0-D3(BJ)": 2.56, "r²SCAN-D4": 2.41, "B2GP-PLYP-D3(BJ)": 2.64, "CCSD(T)": 2.59}, {"member": "e⁻ + SiH2(iPr) → SiH2 + iPr⁻", "ωB97M-V": 2.6, "PBE0-D3(BJ)": 2.95, "r²SCAN-D4": 2.96, "B2GP-PLYP-D3(BJ)": 2.81, "CCSD(T)": 2.66}, {"member": "e⁻ + GeH2(iPr) → GeH2 + iPr⁻", "ωB97M-V": 2.08, "PBE0-D3(BJ)": 2.3, "r²SCAN-D4": 2.28, "B2GP-PLYP-D3(BJ)": 2.26, "CCSD(T)": 2.13}, {"member": "e⁻ + SnH2(iPr) → SnH2 + iPr⁻", "ωB97M-V": 1.68, "PBE0-D3(BJ)": 1.8, "r²SCAN-D4": 1.76, "B2GP-PLYP-D3(BJ)": 1.74, "CCSD(T)": 1.66}, {"member": "e⁻ + PH2(iPr) → PH2 + iPr⁻", "ωB97M-V": 3.13, "PBE0-D3(BJ)": 3.11, "r²SCAN-D4": 2.92, "B2GP-PLYP-D3(BJ)": 3.09, "CCSD(T)": 3.07}, {"member": "e⁻ + AsH2(iPr) → AsH2 + iPr⁻", "ωB97M-V": 2.72, "PBE0-D3(BJ)": 2.77, "r²SCAN-D4": 2.62, "B2GP-PLYP-D3(BJ)": 2.76, "CCSD(T)": 2.69}, {"member": "e⁻ + SbH2(iPr) → SbH2 + iPr⁻", "ωB97M-V": 2.39, "PBE0-D3(BJ)": 2.45, "r²SCAN-D4": 2.28, "B2GP-PLYP-D3(BJ)": 2.44, "CCSD(T)": 2.36}], "agreement": {"margin": 0.05, "all methods": {"on_each_member's_sign": {"agree": 9, "disagree": 0}, "on_each_pair's_order": {"agree": 32, "disagree": 1, "too_close_to_tell": 3}}, "PBE0-D3(BJ) against ωB97M-V": {"on_each_member's_sign": {"agree": 9, "disagree": 0}, "on_each_pair's_order": {"agree": 34, "disagree": 1, "too_close_to_tell": 1}, "mean_difference": 0.0578, "mean_absolute_difference_as_percent_of_the_mean_size": 4.3, "mean_absolute_difference_in_changes_between_members_as_percent_of_their_mean_size": 19.5}, "r²SCAN-D4 against ωB97M-V": {"on_each_member's_sign": {"agree": 9, "disagree": 0}, "on_each_pair's_order": {"agree": 32, "disagree": 1, "too_close_to_tell": 3}, "mean_difference": -0.0567, "mean_absolute_difference_as_percent_of_the_mean_size": 7.1, "mean_absolute_difference_in_changes_between_members_as_percent_of_their_mean_size": 27.5}, "B2GP-PLYP-D3(BJ) against ωB97M-V": {"on_each_member's_sign": {"agree": 9, "disagree": 0}, "on_each_pair's_order": {"agree": 34, "disagree": 0, "too_close_to_tell": 2}, "mean_difference": 0.0422, "mean_absolute_difference_as_percent_of_the_mean_size": 3.2, "mean_absolute_difference_in_changes_between_members_as_percent_of_their_mean_size": 13.1}, "CCSD(T) against ωB97M-V": {"on_each_member's_sign": {"agree": 9, "disagree": 0}, "on_each_pair's_order": {"agree": 34, "disagree": 0, "too_close_to_tell": 2}, "mean_difference": -0.0267, "mean_absolute_difference_as_percent_of_the_mean_size": 1.8, "mean_absolute_difference_in_changes_between_members_as_percent_of_their_mean_size": 7.5}}}, {"quantity": "the threshold at 0 K of dissociative ionisation, in eV", "methods_and_checks": ["A threshold is the least energy that an electron has to bring for the parts at rest, with no barrier or resonance calculated, and a negative one means that the step gives out energy. Single points in PySCF, in a triple-zeta basis with diffuse functions (quadruple zeta for CCSD(T)), on ωB97X-D3(BJ) structures, with a shared spin–orbit shift and, unless the value is vertical, zero-point energy. A member may never have been made. Each ion has the lowest form that any start reached. Other isomers weren't searched for, and may lie lower. The check that follows covers only the members that are marked as within it. On 16 measured thresholds of dissociative ionisation (of halomethanes, three hydrides and three carbonyls), ωB97M-V is off by a mean of 0.25 eV (2.1%), which passes the limit of 3% that was set beforehand, as do its trends."], "members": [{"member": "e⁻ + BH2(iPr) → BH2⁺ + iPr + 2 e⁻", "ωB97M-V": 12.38, "PBE0-D3(BJ)": 12.45, "r²SCAN-D4": 12.36, "B2GP-PLYP-D3(BJ)": 12.27, "CCSD(T)": 12.39}, {"member": "e⁻ + AlH2(iPr) → AlH2⁺ + iPr + 2 e⁻", "ωB97M-V": 10.05, "PBE0-D3(BJ)": 10.04, "r²SCAN-D4": 9.96, "B2GP-PLYP-D3(BJ)": 10.02, "CCSD(T)": 10.15}, {"member": "e⁻ + InH2(iPr) → InH2⁺ + iPr + 2 e⁻", "ωB97M-V": 8.96, "PBE0-D3(BJ)": 8.86, "r²SCAN-D4": 8.78, "B2GP-PLYP-D3(BJ)": 8.94, "CCSD(T)": 9.04}, {"member": "e⁻ + SiH2(iPr) → SiH2⁺ + iPr + 2 e⁻", "ωB97M-V": 11.36, "PBE0-D3(BJ)": 11.48, "r²SCAN-D4": 11.4, "B2GP-PLYP-D3(BJ)": 11.37, "CCSD(T)": 11.54}, {"member": "e⁻ + GeH2(iPr) → GeH2⁺ (as loosely held pieces) + iPr + 2 e⁻", "note": "GeH2⁺ has 2 stretched or broken Ge–H bonds (2.19 Å) and 1 new H–H contact at a bonding distance (0.77 Å). Without the long bonds, its pieces are Ge (Hirshfeld charge +0.82) and H2 (Hirshfeld charge +0.18). So this value isn't comparable with an intact ion's.", "ωB97M-V": 10.53, "PBE0-D3(BJ)": 10.69, "r²SCAN-D4": 10.76, "B2GP-PLYP-D3(BJ)": 10.65, "CCSD(T)": 10.79}, {"member": "e⁻ + SnH2(iPr) → SnH2⁺ (as loosely held pieces) + iPr + 2 e⁻", "note": "SnH2⁺ has 2 stretched or broken Sn–H bonds (2.47 Å) and 1 new H–H contact at a bonding distance (0.76 Å). Without the long bonds, its pieces are Sn (Hirshfeld charge +0.86) and H2 (Hirshfeld charge +0.14). So this value isn't comparable with an intact ion's.", "ωB97M-V": 9.1, "PBE0-D3(BJ)": 9.14, "r²SCAN-D4": 9.15, "B2GP-PLYP-D3(BJ)": 9.02, "CCSD(T)": 9.18}, {"member": "e⁻ + PH2(iPr) → PH2⁺ + iPr + 2 e⁻", "ωB97M-V": 12.52, "PBE0-D3(BJ)": 12.69, "r²SCAN-D4": 12.66, "B2GP-PLYP-D3(BJ)": 12.54, "CCSD(T)": 12.63}, {"member": "e⁻ + AsH2(iPr) → AsH2⁺ + iPr + 2 e⁻", "ωB97M-V": 11.73, "PBE0-D3(BJ)": 11.86, "r²SCAN-D4": 11.87, "B2GP-PLYP-D3(BJ)": 11.76, "CCSD(T)": 11.81}, {"member": "e⁻ + SbH2(iPr) → SbH2⁺ + iPr + 2 e⁻", "ωB97M-V": 10.73, "PBE0-D3(BJ)": 10.77, "r²SCAN-D4": 10.74, "B2GP-PLYP-D3(BJ)": 10.7, "CCSD(T)": 10.73}], "agreement": {"margin": 0.05, "all methods": {"on_each_member's_sign": {"agree": 9, "disagree": 0}, "on_each_pair's_order": {"agree": 35, "disagree": 1}}, "PBE0-D3(BJ) against ωB97M-V": {"on_each_member's_sign": {"agree": 9, "disagree": 0}, "on_each_pair's_order": {"agree": 36, "disagree": 0}, "mean_difference": 0.0689, "mean_absolute_difference_as_percent_of_the_mean_size": 0.9, "mean_absolute_difference_in_changes_between_members_as_percent_of_their_mean_size": 6.5}, "r²SCAN-D4 against ωB97M-V": {"on_each_member's_sign": {"agree": 9, "disagree": 0}, "on_each_pair's_order": {"agree": 35, "disagree": 0, "too_close_to_tell": 1}, "mean_difference": 0.0356, "mean_absolute_difference_as_percent_of_the_mean_size": 0.9, "mean_absolute_difference_in_changes_between_members_as_percent_of_their_mean_size": 9.5}, "B2GP-PLYP-D3(BJ) against ωB97M-V": {"on_each_member's_sign": {"agree": 9, "disagree": 0}, "on_each_pair's_order": {"agree": 35, "disagree": 0, "too_close_to_tell": 1}, "mean_difference": -0.01, "mean_absolute_difference_as_percent_of_the_mean_size": 0.5, "mean_absolute_difference_in_changes_between_members_as_percent_of_their_mean_size": 4.9}, "CCSD(T) against ωB97M-V": {"on_each_member's_sign": {"agree": 9, "disagree": 0}, "on_each_pair's_order": {"agree": 35, "disagree": 1}, "mean_difference": 0.1, "mean_absolute_difference_as_percent_of_the_mean_size": 0.9, "mean_absolute_difference_in_changes_between_members_as_percent_of_their_mean_size": 5.8}}}, {"quantity": "the threshold at 0 K of dissociative attachment, with the electron on what remains, in eV", "methods_and_checks": ["A threshold is the least energy that an electron has to bring for the parts at rest, with no barrier or resonance calculated, and a negative one means that the step gives out energy. Single points in PySCF, in a triple-zeta basis with diffuse functions (quadruple zeta for CCSD(T)), on ωB97X-D3(BJ) structures, with a shared spin–orbit shift and, unless the value is vertical, zero-point energy. A member may never have been made. Each ion has the lowest form that any start reached. Other isomers weren't searched for, and may lie lower. Thresholds of attachment aren't checked against measurements."], "members": [{"member": "e⁻ + BH2(iPr) → BH2⁻ + iPr", "note": "The singlet of BH2⁻ lies too close to its triplet to be sure of its spin.", "ωB97M-V": 3.95, "PBE0-D3(BJ)": 3.62, "r²SCAN-D4": 3.33, "B2GP-PLYP-D3(BJ)": 3.92, "CCSD(T)": 3.92}, {"member": "e⁻ + AlH2(iPr) → AlH2⁻ + iPr", "ωB97M-V": 1.97, "PBE0-D3(BJ)": 1.83, "r²SCAN-D4": 1.75, "B2GP-PLYP-D3(BJ)": 2.03, "CCSD(T)": 1.93}, {"member": "e⁻ + InH2(iPr) → InH2⁻ + iPr", "ωB97M-V": 0.94, "PBE0-D3(BJ)": 0.83, "r²SCAN-D4": 0.68, "B2GP-PLYP-D3(BJ)": 0.97, "CCSD(T)": 0.95}, {"member": "e⁻ + SiH2(iPr) → SiH2⁻ + iPr", "ωB97M-V": 1.33, "PBE0-D3(BJ)": 1.3, "r²SCAN-D4": 1.15, "B2GP-PLYP-D3(BJ)": 1.44, "CCSD(T)": 1.37}, {"member": "e⁻ + GeH2(iPr) → GeH2⁻ + iPr", "ωB97M-V": 0.78, "PBE0-D3(BJ)": 0.73, "r²SCAN-D4": 0.56, "B2GP-PLYP-D3(BJ)": 0.88, "CCSD(T)": 0.84}, {"member": "e⁻ + SnH2(iPr) → SnH2⁻ + iPr", "ωB97M-V": 0.25, "PBE0-D3(BJ)": 0.16, "r²SCAN-D4": -0.01, "B2GP-PLYP-D3(BJ)": 0.28, "CCSD(T)": 0.26}, {"member": "e⁻ + PH2(iPr) → PH2⁻ + iPr", "ωB97M-V": 1.61, "PBE0-D3(BJ)": 1.56, "r²SCAN-D4": 1.38, "B2GP-PLYP-D3(BJ)": 1.64, "CCSD(T)": 1.62}, {"member": "e⁻ + AsH2(iPr) → AsH2⁻ + iPr", "ωB97M-V": 1.24, "PBE0-D3(BJ)": 1.2, "r²SCAN-D4": 1.04, "B2GP-PLYP-D3(BJ)": 1.28, "CCSD(T)": 1.24}, {"member": "e⁻ + SbH2(iPr) → SbH2⁻ + iPr", "ωB97M-V": 0.78, "PBE0-D3(BJ)": 0.74, "r²SCAN-D4": 0.59, "B2GP-PLYP-D3(BJ)": 0.84, "CCSD(T)": 0.8}], "agreement": {"margin": 0.05, "all methods": {"on_each_member's_sign": {"agree": 8, "disagree": 0, "too_close_to_tell": 1}, "on_each_pair's_order": {"agree": 35, "disagree": 0, "too_close_to_tell": 1}}, "PBE0-D3(BJ) against ωB97M-V": {"on_each_member's_sign": {"agree": 9, "disagree": 0}, "on_each_pair's_order": {"agree": 35, "disagree": 0, "too_close_to_tell": 1}, "mean_difference": -0.0978, "mean_absolute_difference_as_percent_of_the_mean_size": 6.8, "mean_absolute_difference_in_changes_between_members_as_percent_of_their_mean_size": 8.2}, "r²SCAN-D4 against ωB97M-V": {"on_each_member's_sign": {"agree": 8, "disagree": 0, "too_close_to_tell": 1}, "on_each_pair's_order": {"agree": 35, "disagree": 0, "too_close_to_tell": 1}, "mean_difference": -0.264, "mean_absolute_difference_as_percent_of_the_mean_size": 18.5, "mean_absolute_difference_in_changes_between_members_as_percent_of_their_mean_size": 10.3}, "B2GP-PLYP-D3(BJ) against ωB97M-V": {"on_each_member's_sign": {"agree": 9, "disagree": 0}, "on_each_pair's_order": {"agree": 35, "disagree": 0, "too_close_to_tell": 1}, "mean_difference": 0.0478, "mean_absolute_difference_as_percent_of_the_mean_size": 3.8, "mean_absolute_difference_in_changes_between_members_as_percent_of_their_mean_size": 4.2}, "CCSD(T) against ωB97M-V": {"on_each_member's_sign": {"agree": 9, "disagree": 0}, "on_each_pair's_order": {"agree": 35, "disagree": 0, "too_close_to_tell": 1}, "mean_difference": 0.00889, "mean_absolute_difference_as_percent_of_the_mean_size": 1.7, "mean_absolute_difference_in_changes_between_members_as_percent_of_their_mean_size": 3.2}}}]}